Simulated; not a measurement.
{"subject": "Segregation of H as an interstitial to the coincidence interface of IrAl(110) with O-terminated α-quartz SiO2(0001)", "series": ["Guests as interstitials at the coincidence interface of IrAl(110) with O-terminated α-quartz SiO2(0001), in which the guest changes", "H as an interstitial at the interfaces of IrAl (CsCl type), in which the other material or the faces that meet changes"], "method": "Plane-wave PAW r²SCAN, at a cutoff of 570 eV, with no spin–orbit coupling, zero-point energy or entropy. The periodic cell has 228 sites and one guest for every 1.27 nm² of the interface, 8.5 Å from its images. Its size is fixed, and its second interface, whose atoms are held, is 12.9 Å away across the IrAl. The learned potential PET-MAD proposed forms at the interface from 66 starts. r²SCAN relaxed 7 of those forms, mostly the likeliest to be lowest. The perfect crystal, in a cell of 128 sites, was searched likewise. The potential also started the guest on the host's sites, with that atom pushed into a hole or onto the face, and in further holes. Forms that DFT found lower from those are included. Throughout, the perfect crystal included, the guest is an added atom. It may prefer another sort of site, which isn't compared here. A guest beside a vacancy wasn't tried, and a large one may lie lower there. Nor was it tried on the sites of the SiO2 or inside that, where it may lie lower. Relaxations ran to 0.015 eV/Å, looser than the program's default, on 3 k-points with a Gaussian smearing of 0.25 eV. Each energy is a single point on 19 k-points, at a smearing of 0.15 eV, with a search for lower electronic states, extrapolated to no smearing. In those the program solves a few k-points and interpolates to the rest, which isn't its default, and the search's trials take a coarser mesh. The other cells' meshes are about as dense. The other methods are such single points on r²SCAN's lowest structures, scaled to their own volume of IrAl: PBEsol (510 eV, lengths × 0.9984) and RPBE (510 eV, lengths × 1.0128). Neighbours are an element's atoms up to 1.25 times as far as its nearest. A segregation energy is a form's energy less that of the guest's lowest form in the perfect crystal, so a negative one means that the interface binds it. Whether the guest would dissolve or precipitate isn't tested.", "known_errors": "In our tests on 6 cases at interfaces, twice the area moved the lowest segregation energy by 0.04 eV on average (8% of the mean size, and at most 0.11 eV), and the change in the work of separation by 0.07 eV on average (8% of the mean size, and at most 0.18 eV). Harder searches on other potentials found a form over 0.05 eV lower, in the bulk or at the interface, in none of 20 random cases, and on the faces in 4 of 20. None of those tests had a compound wire or SiO2. An added guest in a conducting compound has many forms. Perfect IrAl is barely stable against vacancies, and in r²SCAN slightly unstable. ", "lab_check": "Too few measurements could be compared to pass or fail our segregation energies at interfaces. Against the only one, a loosely measured enthalpy at Al's interface with Al₂O₃, r²SCAN bound the guest too weakly, by 57% of the measured size.", "clean_interface": {"method": "r²SCAN", "surface_cells_of_wire_and_partner": [10, 6], "angle_between_their_shortest_lattice_vectors_deg": 0.0, "wire_strain_percent": 0, "partner_principal_strains_percent": [1.4, -0.6], "wire_thickness_A": 12.9, "partner_thickness_A": 11.5, "wire_atoms_in_a_full_layer": 20, "wire_atoms_added_at_the_interface": 6, "wires_outer_layers": [{"atoms": 6, "spacing_from_the_partners_first_layer_A": 0.51}, {"atoms": 20, "spacing_from_the_partners_first_layer_A": 2.4}], "pairs_across_the_interface": {"Al-O": {"shortest_A": 1.7, "within_2.24_A": {"pairs_per_nm2": 14.2, "mean_A": 1.84}}, "Al-Si": {"shortest_A": 3.0}, "Ir-O": {"shortest_A": 3.05}, "Ir-Si": {"shortest_A": 4.02}}, "work_of_separation_J_m2": 6.38, "parted_face": "The faces keep the interface's own arrangement or number of atoms, so they aren't both perfect.", "work_of_adhesion_against_a_perfect_face_J_m2": 5.23, "work_of_parting_one_layer_within_the_wire_J_m2": 3.75, "bonds_that_the_partners_bare_face_formed_A": {"O-O": [1.61, 1.61, 1.61, 1.61, 1.62, 1.62]}, "partner": "Every layer of it has distorted, by 0.19 to 1.0 Å.", "found_by": "learned potentials' searches over translations and the number of the wire's formula units, with the lowest forms relaxed in r²SCAN. The orientation and termination were chosen, and the interface was kept sharp.", "antisites": "The clean interface already has Ir on sites of the crystal's Al (1.3 to 1.4 Å from the plane). Sites here are named by their atoms in the clean cell. So a guest or vacancy in such an atom's place is really on the other sublattice, and its binding includes that antisite's removal, while the other element in its place restores the crystal's order."}, "doubts": ["Some of these results are doubtful; see the notes after them."], "in_the_perfect_crystal": [{"form": "interstitial", "r²SCAN": {"nearest_site_of_the_clean_cell_A": 1.5, "guest_to_neighbours_A": {"Ir": [1.67, 1.67], "Al": [2.14, 2.14, 2.14, 2.14]}, "guest_Voronoi_volume_A3": 7.6, "largest_move_of_the_host_A": 0.17, "guest_Bader_charge_e": -0.31}}], "at_the_interface": [{"form": "interstitial, 0.3 Å from the plane, towards the SiO2", "such_places_per_nm2": 0.79, "r²SCAN": {"nearest_site_of_the_clean_cell_A": 1.73, "guest_to_neighbours_A": {"Ir": [1.57]}, "guest_Voronoi_volume_A3": 16.4, "largest_move_of_the_host_A": 0.2, "guest_Bader_charge_e": -0.05, "segregation_energy_eV": -2.73}}, {"form": "interstitial, 0.3 Å from the plane", "such_places_per_nm2": 0.79, "r²SCAN": {"nearest_site_of_the_clean_cell_A": 1.75, "guest_to_neighbours_A": {"Ir": [1.72, 1.84]}, "guest_Voronoi_volume_A3": 15.2, "largest_move_of_the_host_A": 0.12, "guest_Bader_charge_e": -0.11, "segregation_energy_eV": -2.65}}, {"form": "interstitial, on the plane", "such_places_per_nm2": 0.79, "r²SCAN": {"nearest_site_of_the_clean_cell_A": 1.72, "guest_to_neighbours_A": {"Ir": [1.62], "Al": [2.01]}, "guest_Voronoi_volume_A3": 15.2, "largest_move_of_the_host_A": 0.12, "guest_Bader_charge_e": -0.25, "segregation_energy_eV": -2.5}}, {"form": "interstitial, 0.3 Å from the plane", "such_places_per_nm2": 0.79, "r²SCAN": {"nearest_site_of_the_clean_cell_A": 1.78, "guest_to_neighbours_A": {"Ir": [1.76, 1.79]}, "guest_Voronoi_volume_A3": 14.6, "largest_move_of_the_host_A": 0.11, "guest_Bader_charge_e": -0.14, "segregation_energy_eV": -2.49}}, {"form": "interstitial, on the plane", "such_places_per_nm2": 0.79, "r²SCAN": {"nearest_site_of_the_clean_cell_A": 1.7, "guest_to_neighbours_A": {"Ir": [1.62], "Al": [2.12]}, "guest_Voronoi_volume_A3": 15.4, "largest_move_of_the_host_A": 0.1, "guest_Bader_charge_e": -0.22, "segregation_energy_eV": -2.48}}, {"form": "interstitial, 0.1 Å from the plane", "such_places_per_nm2": 0.79, "r²SCAN": {"nearest_site_of_the_clean_cell_A": 1.72, "guest_to_neighbours_A": {"Ir": [1.62], "Al": [2.05, 2.38]}, "guest_Voronoi_volume_A3": 15.1, "largest_move_of_the_host_A": 0.2, "guest_Bader_charge_e": -0.23, "segregation_energy_eV": -2.39}}], "lowest_form": {"segregation_energy_eV": {"r²SCAN": -2.73, "PBEsol": -2.48, "RPBE": -2.38}, "agreement": "The methods agree on the sign. In r²SCAN, PBEsol and RPBE the interface binds the guest. They span 0.35 eV, or 13% of the largest."}, "cohesion": {"method": "The cell is parted between its two materials by 13 Å of vacuum, with a dipole correction, and relaxed. The change in the work of separation is the guest's energy on the faces less that in its lowest form at the interface (Rice and Wang's measure), so a positive one strengthens it and a negative one embrittles it. This is ideal brittle parting, with no plasticity, and it matters only as far as the guest gathers there. r²SCAN relaxed 6 of the potential's forms on the faces. The two materials stay joined at the cell's second interface.", "lab_check": "This sort missed its lab check, of the sign of a guest's effect on adhesion. With the guest in the lowest form that counted on either face, r²SCAN (in some cases r²SCAN+rVV10) had the right sign in 12 of 13 cases where it lowers a measured adhesion, and in 6 of 11 where it raises one (3 of 11 before we found values on oxides' faces unsound, and stopped counting them). With the guest kept on the wire's face those were 9 of 13 and 9 of 11. Most of the measurements are loose, and a bare face can be far more reactive than a real one.", "doubts": ["The bare oxygen-rich face is far more reactive than a real one, and the lowest way of pairing its oxygens wasn't searched for.", "Some of these results are doubtful; see the notes after them."], "with_the_guest_on_the_face_of_the_wire": {"form": "added, 0.6 Å beneath the outermost plane of the face of IrAl, though open to the vacuum", "r²SCAN": {"guest_to_neighbours_A": {"Ir": [1.61]}, "largest_move_of_the_host_A": 0.08, "guest_Bader_charge_e": -0.14, "change_in_work_function_eV": -0.01, "segregation_energy_eV": -2.56}, "change_in_work_of_separation_eV_per_guest": {"r²SCAN": 0.16, "PBEsol": 0.14, "RPBE": 0.1}, "at_this_coverage": {"r²SCAN": {"J_m2": 0.02, "percent_of_the_clean_work": 0.3}}, "agreement": "The methods agree on the sign. In r²SCAN, PBEsol and RPBE it raises the work of this parting, which may not be the easiest. They span 0.06 eV, or 38% of the largest."}, "with_the_guest_on_the_face_of_the_other_material": "No value is given. That parting may be the easier one.", "notes_on_the_results": {"doubts": ["Relaxed again without the guest, the host of the form on the IrAl ends in another form, 0.84 eV below the clean parted cell in r²SCAN. The guest's energies there count from that host. If it takes that form only once the guest has gone, they're too high by as much.", "The clean IrAl parts more easily within itself, so this isn't where the joint would break, and its own atoms may also gain by staying on the other face.", "So its faces are metastable, and the value of a guest that disturbs them is unsure by up to about 1.8 eV."]}}, "structure": {"about": "The lowest form at the interface, relaxed in r²SCAN, in Å, from the guest outwards. The interface is normal to z.", "cell": [[0.0, 8.467, 0.0], [-14.968, 0.0, 0.0], [-0.551, -0.964, 24.381]], "atoms": "H 0.00 0.00 0.00; Ir 0.02 -0.61 -1.44; Al 0.50 -2.54 0.15; O 1.27 -2.00 1.59; O -2.78 0.14 0.65; Ir -1.43 1.58 -1.97; Ir 1.54 1.57 -1.91; O 1.40 0.48 2.53; Al -2.66 -0.54 -1.11; O 2.96 -0.22 0.54; Si 2.22 -0.77 1.93; O -1.44 2.31 1.52; Al 2.83 -0.73 -1.32; Al -2.75 2.07 0.40; Al 3.28 1.50 0.10; O -1.74 -1.22 2.92; Ir -1.48 -2.77 -1.93; Si -3.03 -0.79 2.00; Ir 1.54 -2.81 -2.03; Al 0.02 3.59 -1.29; Si -0.44 3.47 1.93; O 0.15 4.14 0.52; Si 1.25 1.60 3.68; O 0.73 2.95 2.93; Ir -1.43 -0.59 -3.96; Al 0.06 1.54 -3.98; Ir 1.54 -0.59 -3.99; O -3.70 -2.15 1.47; O 3.39 -1.18 2.97; Si -1.26 -2.56 3.71; O 3.81 2.42 1.44; O -1.20 -3.75 2.63; Al 0.01 -2.72 -3.97; O -3.91 0.22 2.91; O 0.19 1.11 4.81; O 0.19 -2.32 4.38; Ir -3.10 3.62 -1.60; Ir -4.50 1.31 -1.83; Al 3.06 3.67 -1.85; Al -2.96 1.52 -3.93; Ir 4.52 1.52 -1.99; Al -3.82 -3.47 0.34; Al 3.00 1.51 -3.96; O -3.90 3.49 1.35; O -2.39 1.51 4.66; O 2.68 1.84 4.38; Ir -4.47 -2.50 -1.90; Al -2.95 -2.68 -3.94; Ir 4.53 -2.67 -1.95; Ir -1.47 3.65 -4.00; Ir 1.56 3.64 -4.04; Al 3.05 -2.70 -4.03; Si -3.88 1.27 4.14; Si 3.86 -2.58 3.62; Si -1.16 1.27 5.67; O 4.15 -3.61 2.40; Ir -4.45 -0.58 -3.98; Al 0.04 -0.60 -6.04; Ir 4.52 -0.59 -4.05; O -2.28 -3.02 4.88; O 2.70 -3.15 4.59; Si 1.32 -2.89 5.39; Al 5.99 -0.56 -1.86; Si 4.88 3.53 1.85; Al -6.17 -0.72 -1.15; O -4.48 2.71 3.73; Ir -1.45 1.51 -6.09; Al -6.24 1.64 0.13; Ir 1.54 1.51 -6.12; O -6.50 -0.17 0.62; Si -5.16 3.29 2.39; Al 6.04 -2.74 0.05; O -1.48 -0.06 6.53; Si 3.82 1.27 5.38; Al -2.95 -0.59 -6.02; O -6.19 2.29 1.71; Al 3.02 -0.60 -6.08; Ir -1.45 -2.71 -6.10; O 6.45 -1.78 1.39; Ir 1.54 -2.72 -6.13; O 3.43 -0.17 5.99; O 1.50 -1.81 6.57; Ir -5.76 3.65 -1.57; O -4.77 -2.34 4.59; O 5.78 3.99 0.52; Ir -4.46 3.66 -4.04; O 5.23 1.09 4.61; Al 0.03 3.63 -6.06; Ir 4.54 3.64 -4.03; O 6.64 0.58 2.43; Al 6.07 3.47 -1.34; O -1.05 2.53 6.68; O -4.88 0.75 5.30; O 5.21 -2.34 4.46; Al -5.91 1.52 -3.95; O 5.92 3.03 2.98; Si -3.68 -2.84 5.66; O -6.56 -1.25 3.07; Al 6.04 1.54 -4.01; O 0.87 -4.30 6.05; O -5.90 -3.77 2.70; Si 6.40 1.63 3.64; Al -5.94 -2.69 -3.97; Al -2.93 3.64 -6.06; Si 2.50 -0.72 7.20; Si -6.14 -2.61 3.80; Ir -4.44 1.52 -6.11; Al 3.03 3.63 -6.08; Al 6.04 -2.73 -3.94; Si -7.48 -0.67 1.88; Ir 4.53 1.52 -6.12; Ir -7.43 1.49 -1.99; O -3.53 -1.71 6.79; Si -2.57 -0.67 7.55; Ir -4.44 -2.72 -6.10; O 1.71 0.52 7.83; O 3.99 2.31 6.61; Ir 4.54 -2.73 -6.13; Si 0.01 3.60 7.28; Ir -7.43 -2.76 -1.92; Ir -1.45 -0.59 -8.18; Ir 1.55 -0.62 -8.20; Al 0.05 1.52 -8.23; Al -5.92 -0.60 -6.04; Ir 7.51 -0.60 -4.01; Al 6.02 -0.60 -6.06; Si -6.33 1.32 5.73; Al 0.04 -2.72 -8.24; O -7.22 1.85 4.49; O -4.17 -4.19 6.40; O -0.80 -3.65 7.97; Si 6.26 -2.92 5.55; Al -2.95 1.52 -8.23; Al 3.02 1.51 -8.24; O -3.55 0.47 8.17; O 0.93 2.90 8.40; Ir -1.44 3.63 -8.18; O -1.85 -1.42 8.77; Ir 1.54 3.64 -8.21; Al -2.93 -2.70 -8.20; O 3.37 -1.39 8.38; Si 1.09 1.41 9.02; Al 3.05 -2.72 -8.24; Al -5.95 3.64 -6.06; O -7.26 -3.06 4.87; Ir 7.56 3.64 -4.01; Ir -4.43 -0.60 -8.16; Al 6.05 3.63 -6.06; Ir 4.53 -0.60 -8.20; Si 4.87 3.49 7.25; O 5.80 -4.37 6.08; O -6.13 2.52 6.79; O 6.30 -1.94 6.84; O -7.08 0.07 6.40; O -0.28 0.78 9.51; O 3.91 -3.86 7.87; Si -5.17 3.61 7.47; Si -1.43 -2.90 9.24; Ir 7.53 1.50 -6.11; Ir -4.45 3.64 -8.17; Ir 4.54 3.61 -8.20; Ir 7.53 -2.71 -6.11; O -4.29 2.90 8.64; Si 3.57 -2.83 9.07; Si -3.84 1.53 9.32; Al -5.94 1.52 -8.21; O 6.07 0.30 8.26; Al 0.03 -0.59 -10.26; Al 6.03 1.51 -8.23; Si 7.08 -0.71 7.53; Al -5.94 -2.71 -8.21; Ir -1.46 1.55 -10.28; Ir 1.56 1.50 -10.30; Al 6.02 -2.71 -8.23; O 5.82 2.92 8.44; O 2.04 1.49 10.35; O 2.33 -3.33 9.93; Ir -1.44 -2.73 -10.29; Al -2.93 -0.61 -10.33; Ir 1.55 -2.73 -10.32; O -2.60 1.48 10.42; O -2.65 -3.73 9.83; Al 3.04 -0.62 -10.40; O -0.41 -2.72 10.51; O -6.14 -3.76 8.16; Al 0.07 3.60 -10.39; O -6.83 -1.26 8.63; Ir 7.53 -0.61 -8.17; Si 6.02 1.56 9.27; Al -0.87 0.74 11.13; Al -2.96 3.65 -10.25; Ir -4.44 1.51 -10.29; Ir 4.53 1.50 -10.33; Al 3.07 3.62 -10.34; Ir -4.43 -2.70 -10.24; O 4.83 1.31 10.35; O 4.83 -2.65 10.11; Ir 4.53 -2.72 -10.30; Si -6.37 -2.65 9.30; O -4.96 1.08 10.44; O -5.01 -2.49 10.18; Ir 7.53 3.63 -8.18; Al -5.94 -0.59 -10.25; Al 6.05 -0.63 -10.31; Al 2.52 0.47 11.74; Ir 0.84 -1.37 12.10; Al -3.76 -3.48 11.16; Ir -1.94 -1.37 12.12; Ir 1.10 2.73 12.05; Al -3.59 0.54 11.86; Al -5.93 3.61 -10.28; Al 2.43 -3.58 11.67; Al 6.04 3.63 -10.30; Al -0.48 -3.80 11.93; Ir -2.14 2.83 12.11; O -7.57 1.65 10.15; Ir 4.09 -1.51 12.05; Ir 7.53 1.52 -10.26; Ir 7.52 -2.72 -10.28; Al 5.44 0.59 11.89; Al -6.55 0.71 11.32; Ir 4.11 2.91 12.09; Al 5.72 -3.59 11.33; Ir -5.06 -1.45 12.12; O -7.48 -3.10 10.44; Ir -4.96 2.91 12.14; Ir 7.07 -1.33 12.12; Al -6.52 -3.65 11.98; Ir 7.01 2.78 12.12"}, "notes_on_the_results": {"doubts": ["In r²SCAN, at the interface, the cell without the guest is magnetic, which may be an artefact."]}, "run_times": ["relaxations with the learned potential PET-MAD, which propose the guest's sites, 4 runs (128 to 228 atoms): 123 to 1,047 s each on 16 vCPUs (AMD EPYC, Intel Xeon).", "r²SCAN relaxation, 2 runs (128 to 129 atoms): 139 to 160 s each on 8 vCPUs (AMD EPYC, Intel Xeon).", "r²SCAN single point, with a search for lower electronic states, in the DFT code (128 atoms): 34 s on one H200.", "r²SCAN single point, with a search for lower electronic states, in the DFT code (129 atoms): 370 s on 16 vCPUs (AMD EPYC).", "PBEsol stresses of the perfect crystal, for its lattice, in the DFT code (2 atoms): 8 s on 16 vCPUs (AMD EPYC).", "PBEsol single point, with a search for lower electronic states, in the DFT code, 2 runs (128 to 129 atoms): 111 to 143 s each on 16 vCPUs (AMD EPYC).", "RPBE stresses of the perfect crystal, for its lattice, in the DFT code (2 atoms): 8 s on 16 vCPUs (AMD EPYC).", "RPBE single point, with a search for lower electronic states, in the DFT code (129 atoms): 217 s on 16 vCPUs (AMD EPYC).", "RPBE single point, with a search for lower electronic states, in the DFT code (128 atoms): 27 s on one H200.", "r²SCAN relaxation, 22 runs (228 to 229 atoms): 16 to 37 s each on one H100.", "r²SCAN single point, with a search for lower electronic states, in the DFT code, 13 runs (228 to 229 atoms): 67 to 191 s each on one H100.", "PBEsol single point, with a search for lower electronic states, in the DFT code, 6 runs (228 to 229 atoms): 33 to 44 s each on one H100.", "RPBE single point, with a search for lower electronic states, in the DFT code, 6 runs (228 to 229 atoms): 33 to 64 s each on one H100."]}